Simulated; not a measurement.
{"formula": "La2MoO4(SeO3)2", "space_group": "P-1", "property": "refractive index and optical absorption", "method": {"name": "r²SCAN by independent particles, moved to HSE06's gap, without excitons, local fields, phonons or spin–orbit coupling", "program": "dft", "known_error": "In our tests on 54 crystals with direct gaps over 1.2 eV, it missed the refractive index measured below the gap by 3% on average, while Abbe numbers were about a quarter too high, and absorption near the edge was often only half the measured."}, "notes": ["r²SCAN misplaces the f levels of La, so the transitions from or to them are unreliable.", "The onsets share the error of HSE06's gap. In our tests on 35 oxides of early transition metals to which it gave over 4 eV, HSE06's gap was always wider than the measured one, mostly an edge of absorption, by 1.0 eV on average.", "The remaining notes are on the crystal's structure and ground state.", "In a wide-gap oxide of Ti, V, Nb, Ta, Mo or W, the gap in r²SCAN is typically 0 to 15% below the measured edge of absorption, by our tests."], "values": {"refractive_index_at_long_wavelengths": 1.96, "electronic_permittivity": 3.85, "refractive_index_at_589_nm": 2.0, "refractive_index_at_589_nm_by_polarisation": {"at 59° from a": 1.97, "at 31° from b": 2.01, "at 33° from c": 2.02}, "birefringence_at_long_wavelengths": 0.052, "birefringence_at_589_nm": 0.054, "abbe_number": 33, "onset_of_direct_absorption_at_1_per_μm_eV": 4.94, "onset_above_band_gap_eV": 0.35, "onset_of_direct_absorption_at_10_per_μm_eV": 5.48, "direct_absorption_at_589_nm_per_μm": 0, "efficiency_of_an_ideal_solar_cell_0.5_μm_thick_by_direct_absorption_percent": 0.0}, "structure": {"cell": {"a": 5.432, "b": 7.011, "c": 12.896, "alpha": 85.46, "beta": 83.98, "gamma": 70.07}, "sites": [["La", "2i", 0.0827, 0.3857, 0.3525], ["La", "2i", 0.168, 0.1965, 0.0483], ["Mo", "2i", 0.3606, 0.7784, 0.4423], ["Se", "2i", 0.2631, 0.9273, 0.7774], ["Se", "2i", 0.3944, 0.6035, 0.1323], ["O", "2i", 0.1211, 0.7422, 0.7788], ["O", "2i", 0.147, 0.6283, 0.4681], ["O", "2i", 0.1528, 0.9917, 0.9032], ["O", "2i", 0.1757, 0.0214, 0.3953], ["O", "2i", 0.1818, 0.6636, 0.2387], ["O", "2i", 0.1892, 0.5585, 0.0472], ["O", "2i", 0.3646, 0.3397, 0.6436], ["O", "2i", 0.4167, 0.2141, 0.2043], ["O", "2i", 0.4319, 0.8291, 0.0825], ["O", "2i", 0.4728, 0.7869, 0.5646]], "relaxed_in": "r²SCAN", "starting_structure": "a guess, made by putting other elements into another crystal's structure, and relaxing or resizing it with learned potentials"}, "ground_state": {"method": "r²SCAN", "program": "dft", "energy_above_hull_meV_per_atom": 0, "magnetic_order": "none"}, "notes_on_the_results": {"notes": ["Every transition is moved up by 0.96 eV, which makes the least direct gap 4.62 eV, as in HSE06. The band gap in HSE06 is 4.59 eV, and without phonons nothing is absorbed between the two.", "The transition across r²SCAN's least direct gap, at Γ, is forbidden or nearly so: its Kane energy 2|p|²/m is under 0.01 eV. The first transition at that point whose mean Kane energy is 1 eV or more lies 1.38 eV higher.", "Direct absorption that is under 1 per μm, but can still matter in a thick piece, begins at the least direct gap of 4.62 eV.", "Some polarisation reaches 1 per μm at 4.75 eV, and at 5.28 eV all of them do, a spread of 0.53 eV. The first polarisation lies at 47° from a and the last at 33° from a, 64° apart. In between, the strongest absorption falls back to 1.0 per μm, at 4.82 eV.", "Up to 12 eV, the mean ε₂, smoothed by 0.1 eV, has peaks of 4.8 at 8.7 eV and 4.3 at 11.2 eV."]}, "run_times": {"this_property": ["HSE06 single point with band energies (30 atoms, 16 k-points, bands at 8 k-points): 68 s on 16 vCPUs (Intel Xeon).", "r²SCAN single point with independent-particle optics (30 atoms, 40 k-points, 20-point k-mesh for the optics, 282 bands, k·p interpolation between the k-points): 2.5 min on 16 vCPUs (Intel Xeon).", "r²SCAN single point with independent-particle optics (30 atoms, 40 k-points, 1 k-point for the optics, 112 empty bands): 33 s on 16 vCPUs (Intel Xeon).", "Together these used 67 vCPU-minutes."]}}